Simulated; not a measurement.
{"formula": "ScPd2Si3", "space_group": "C2/m", "property": "orbital make-up of the electronic states", "method": {"name": "r²SCAN, with Löwdin's projections of the states", "program": "our DFT code", "known_error": "In our tests on 61 crystals, our DFT code and VASP agreed within 0.05 eV on a centre and 1 point on a share nine times in ten, but another choice of orbitals often changes a share by 10 to 60% of itself, and typically moves a centre by 0.1 eV, or by 0.3 for an early metal's d and 0.7 for a metal's p."}, "notes": ["Our DFT code projects the states on free atoms' orbitals, made orthogonal by Löwdin's method, and our own script averages over energy, so counts and shares are approximate.", "A shell's centre is the mean energy of the middle 80% of its filled states, over all its element's atoms, and its marks are the means around their 10% and 90% points. Its count includes its share of the bonds, so a formally empty shell has one too.", "Energies are from the Fermi level, and states are counted down to −12 eV, or −17 for Sc 3d and Si 3p. A shell may have gaps between its marks, so its centre is a mean and needn't be a level. Weight in a distant band can pull a mark far out, and the centre too.", "Densities of states are of both spins, and are converged to about 5%, except beside narrow peaks and in dips. Those at the Fermi level are averaged over about 0.1 eV, so beside a steep edge they take in its tail.", "The rest of the states lies in shells that aren't named, such as most elements' outer s, or in no orbital, as between the atoms. Most metals' empty p shells aren't projected on, so their neighbours' counts and shares take in part of that weight.", "The d shell of Sc is wide enough to take in part of the neighbours' states, so its weight in the filled states and at the Fermi level can be too high."], "values": {"filled_shells": {"Sc 3d": {"electrons_per_atom": 1.8, "centre_eV": -1.91, "lower_mark_eV": -6.4, "upper_mark_eV": -0.2}, "Pd 4d": {"electrons_per_atom": 9.2, "centre_eV": -4.45, "lower_mark_eV": -6.3, "upper_mark_eV": -2.4}, "Si 3p": {"electrons_per_atom": 2.9, "centre_eV": -3.82, "lower_mark_eV": -7.8, "upper_mark_eV": -0.8}}, "states_at_the_fermi_level_per_eV_per_atom": 0.44, "mean_states_per_eV_per_atom_in_ranges_from_the_fermi_level": {"−1.5 to 0 eV": 0.45, "−0.3 to 0 eV": 0.5, "0 to 0.3 eV": 0.4, "0 to 1.5 eV": 0.31}, "shares_at_the_fermi_level_percent": {"Si 3p": 35, "Sc 3d": 31, "Pd 4d": 23, "the rest": 11}, "states_at_the_fermi_level_per_eV_per_atom_of_its_element": {"Sc 3d": 0.8, "Pd 4d": 0.3, "Si 3p": 0.31}}, "structure": {"cell": {"a": 5.621, "b": 5.647, "c": 12.664, "beta": 102.92}, "sites": [["Sc", "4i", 0.1519, 0, 0.7949], ["Pd", "4g", 0, 0.2507, 0], ["Pd", "4i", 0.4175, 0, 0.3036], ["Si", "4i", 0.307, 0, 0.1145], ["Si", "8j", 0.1759, 0.2171, 0.4067]], "relaxed_in": "r²SCAN", "starting_structure": "a calculated one from the Alexandria database"}, "ground_state": {"method": "r²SCAN", "program": "our DFT code", "energy_above_hull_meV_per_atom": 71, "magnetic_order": "none"}, "notes_on_the_results": {"notes": ["Within 1.5 eV of the Fermi level the density of states, per eV and atom and averaged over about 0.1 eV, is highest (0.52) at −0.15 eV. Within 1.5 eV of the Fermi level it is lowest (0.19) at +0.75 eV."]}, "run_times": {"this_property": ["Our DFT code, r²SCAN single point with density of states (12 atoms, 243 k-points, 1,734-point k-mesh for the density of states): 36 s on 16 vCPUs (AMD EPYC)."]}}